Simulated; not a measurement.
{"formula": "Ba2AgP2", "space_group": "C2/m", "property": "refractive index and optical absorption", "method": {"name": "r²SCAN+rVV10 by independent particles, moved to HSE06's gap, without excitons, local fields, phonons or spin–orbit coupling", "program": "dft"}, "notes": ["Coordinates of k are in the reciprocal axes of the conventional cell."], "caution": "Some of these results are doubtful; see the notes after them.", "values": {"refractive_index_at_589_nm": null, "onset_of_direct_absorption_at_1_per_μm_eV": null}, "structure": {"cell": {"a": 11.709, "b": 4.44, "c": 11.238, "beta": 109.41}, "sites": [["Ba", "4i", 0.0872, 0, 0.408], ["Ba", "4i", 0.2995, 0, 0.8516], ["Ag", "4i", 0.426, 0, 0.1748], ["P", "4i", 0.0401, 0, 0.9216], ["P", "4i", 0.3446, 0, 0.3568]], "relaxed_in": "r²SCAN+rVV10", "starting_structure": "a calculated one from the Alexandria database"}, "ground_state": {"method": "r²SCAN+rVV10", "program": "dft", "energy_above_hull_meV_per_atom": 50, "magnetic_order": "none"}, "notes_on_the_results": {"notes": ["The unshifted direct gap is under 0.15 eV. The dipoles grow as one over that gap, and a shift doesn't shrink them, so the absorption near the edge can be far too high. So none of the figures in these notes is given as a value.", "Optical spectrum by independent particles, in the DFT code with r²SCAN+rVV10, without excitons, local fields, phonons or spin–orbit coupling. Every transition is moved up by 0.36 eV, which makes the least direct gap 0.44 eV, as in HSE06. That is also its band gap.", "The transition across r²SCAN+rVV10's least direct gap, at the zone-boundary point k = (1, 0, 0), is forbidden or nearly so: its Kane energy 2|p|²/m is under 0.01 eV. The first one at that point whose mean Kane energy is 1 eV or more lies 1.99 eV higher.", "Averaged over polarisations, absorption reaches 1 per μm (10⁴ cm⁻¹) at 1.39 eV, which is 0.94 eV above the band gap of 0.44 eV, and 10 per μm at 1.72 eV. At 589 nm (2.10 eV) it is 20 per μm. Direct absorption that is under 1 per μm, but can still matter in a thick piece, begins at the least direct gap of 0.44 eV.", "Some polarisation reaches 1 per μm at 1.13 eV, and at 1.49 eV all of them do, a spread of 0.36 eV. The first polarisation lies along b and the last at 52° from a, 90° apart. In between, the strongest absorption falls back to 1.1 per μm, at 1.23 eV.", "Up to 7 eV, the mean ε₂, smoothed by 0.1 eV, has peaks of 10 at 2.3 eV and 12 at 3.1 eV.", "With the ions held, the mean permittivity is 10.41 in the static limit, for a long-wave index of 3.23 and a birefringence of 0.366. At 589 nm the mean refractive index is 3.97 (3.70 at 37° from a, 3.95 along b and 4.26 at 18° from c), with a birefringence of 0.563. That photon's energy lies above the direct gap, so the index there is the real part of a complex one, and can change fast with the wavelength. The mean index doesn't rise from 656 nm to 486, where it is 3.80 and 3.39, so it has no Abbe number.", "Sunlight (AM1.5G) offers 66.8 mA/cm² above the band gap of 0.44 eV, of which a film 500 nm thick on a mirror, with no reflection at its front, absorbs 38.2. With only the radiative loss of a perfect absorber with that gap, the film's efficiency would be 6.3%.", "The shift exceeds the gap that it corrects, so the strength of the absorption near the edge is uncertain. Local fields, which are strong in a molecule or a molecular ion, would lower the index most along its bonds, and can halve the birefringence.", "The remaining notes are on the crystal's structure and ground state.", "In r²SCAN+rVV10, a gap as narrow as this crystal's is often half the real one, or less."], "on_the_method": {"known_error": "Our tests don't cover a spectrum that fails its checks."}}, "run_times": {"this_property": ["HSE06 single point with band energies, 2 runs (10 atoms, 54 k-points, bands at 5 k-points): 24 s each on 16 vCPUs (AMD EPYC).", "r²SCAN+rVV10 single point with independent-particle optics (10 atoms, 240 k-points, 119 bands, k·p interpolation between the k-points): 42 s on 16 vCPUs (Intel Xeon).", "r²SCAN+rVV10 single point with independent-particle optics (10 atoms, 240 k-points, 1 k-point for the optics, 34 empty bands): 21 s on 16 vCPUs (AMD EPYC).", "Together these used 30 vCPU-minutes."]}}